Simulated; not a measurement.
{"formula": "RbKAl2Br8", "space_group": "R-3", "property": "band gap", "method": {"name": "HSE06, without phonons or spin–orbit coupling, but for the values that name the coupling", "program": "dft"}, "notes": ["The change that spin–orbit coupling makes to the gap is from HSE06 made self-consistent with it."], "values": {"band_gap_eV": 5.63, "gap_type": "direct", "valence_top_at": "Γ", "conduction_bottom_at": "Γ", "least_direct_gap_eV": 5.63, "band_gap_with_spin_orbit_eV": 5.5, "least_direct_gap_with_spin_orbit_eV": 5.5}, "structure": {"cell": {"a": 6.985, "c": 28.955}, "sites": [["Rb", "3a", 0, 0, 0], ["K", "3b", 0, 0, 0.5], ["Al", "6c", 0, 0, 0.2575], ["Br", "6c", 0, 0, 0.3369], ["Br", "18f", -0.0032, 0.3866, 0.4357]], "relaxed_in": "r²SCAN+rVV10", "starting_structure": "a calculated one from the Alexandria database"}, "ground_state": {"method": "r²SCAN+rVV10", "program": "dft", "energy_above_hull_meV_per_atom": 8, "band_gap_eV": 5.02, "magnetic_order": "none"}, "notes_on_the_results": {"on_the_method": {"known_error": "In our tests on ten ionic halides to which it gave 4 to 6 eV, HSE06 was 1.1 to 2.6 eV narrower than the measured band gap."}}, "run_times": {"this_property": ["HSE06 single point with band energies (12 atoms, 16 k-points, bands at 3 k-points): 15 s on 16 vCPUs (AMD EPYC).", "r²SCAN+SOC single point with band energies (12 atoms, 25 k-points, with a search for the band edges over many further k-points): 7 s on 16 vCPUs (AMD EPYC).", "HSE06+SOC single point (12 atoms, 16 k-points): 54 s on 16 vCPUs (Intel Xeon).", "r²SCAN single point, 2 runs (12 atoms): 9 s (108 k-points) and 10 s (25 k-points) on 4 vCPUs.", "r²SCAN single point with band energies (12 atoms, 25 k-points, bands at 50 k-points): 7 s on 16 vCPUs (Intel Xeon).", "r²SCAN single point with band energies (12 atoms, 25 k-points, bands at 25 k-points): 19 s on 4 vCPUs (Intel Xeon).", "Together these used 25 vCPU-minutes."]}}